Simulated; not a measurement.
{"formula": "C6H6Br2O3", "space_group": "C2/c", "property": "effective masses", "method": {"name": "r²SCAN+rVV10 without spin–orbit coupling or phonons, as the bare bands' conductivity masses, averaged over each edge's carriers at 300 K", "program": "The DFT code and BoltzTraP2 26.3.1", "known_error": "We have no test on crystals of molecules or on bands as narrow as its electrons', whose masses depend strongly on the functional, and whose real carriers often hop as small polarons."}, "notes": ["A carrier's mass is the harmonic mean over directions.", "The distance to the next band is the least at one k-point, among the states within 0.1 eV of the edge.", "Values are capped at 50 mₑ. A heavier mass is only rough, and the interpolation's noise can make it far too light.", "Coordinates of k are in the reciprocal axes of the conventional cell.", "The remaining notes are on the crystal's structure and ground state.", "In a crystal of molecules, the gap in r²SCAN+rVV10 was typically 35 to 45% narrower than by G₀W₀ in our tests."], "structure": {"cell": {"a": 25.817, "b": 4.399, "c": 16.499, "beta": 119.81}, "sites": [["C", "8f", 0.0687, 0.1747, 0.4888], ["C", "8f", 0.0898, 0.2497, 0.4282], ["C", "8f", 0.0996, 0.0292, 0.0619], ["C", "8f", 0.1423, 0.1124, 0.4417], ["C", "8f", 0.1515, 0.1652, 0.0731], ["C", "8f", 0.1727, 0.0949, 0.0131], ["H", "8f", 0.0225, 0.5099, 0.3516], ["H", "8f", 0.028, 0.2777, 0.4798], ["H", "8f", 0.0688, 0.4166, 0.7489], ["H", "8f", 0.067, 0.4274, 0.1635], ["H", "8f", 0.0669, 0.09, 0.6419], ["H", "8f", 0.2135, 0.199, 0.0232], ["O", "8f", 0.0503, 0.4, 0.6812], ["O", "8f", 0.0612, 0.4502, 0.3577], ["O", "8f", 0.0801, 0.0959, 0.1227], ["Br", "8f", 0.1722, 0.2081, 0.3608], ["Br", "8f", 0.196, 0.4321, 0.1741]], "relaxed_in": "r²SCAN+rVV10", "starting_structure": "a measured one from the Crystallography Open Database"}, "values": {"electron_mass_mₑ": 3.7, "electron_masses_by_direction_mₑ": {"along b": 1.7, "at 2° from a": 4.6, "at 2° from the normal to the ab plane": 38}, "electron_density_of_states_mass_mₑ": 4.6, "effective_density_of_conduction_states_at_300_K_per_cm3": 2.5e+20, "conduction_bottom_at": "Γ", "distance_to_the_next_conduction_band_eV": 0.0, "hole_mass_mₑ": 2.9, "hole_masses_by_direction_mₑ": {"along b": 1.1, "along c": 12, "normal to the bc plane": "over 50"}, "hole_density_of_states_mass_mₑ": 5.8, "effective_density_of_valence_states_at_300_K_per_cm3": 3.5e+20, "valence_top_at": "zone-boundary point k = (0.5, 0.5, 0)", "distance_to_the_next_valence_band_eV": 0.0}, "ground_state": {"method": "r²SCAN+rVV10", "program": "dft", "energy_above_hull_meV_per_atom": 215, "magnetic_order": "none"}, "notes_on_the_results": {"notes": ["Holes, whose edge lies at the zone-boundary point k = (0.5, 0.5, 0): 1.06 mₑ along b, 12.1 along c and 300 normal to the bc plane, with a harmonic mean of 2.91. Their density-of-states mass, with all bands and valleys, is 5.84 mₑ. At the edge's own wavevector, the next band lies 0.02 eV lower. Among the states within 0.1 eV of the edge, that vertical distance falls to zero.", "The remaining notes are on the crystal's structure and ground state.", "Its volume ends 7% smaller than in the measured structure from which it began. The calculation leaves out thermal and zero-point expansion."]}, "run_times": {"this_property": ["r²SCAN+rVV10 single point with band energies, 5 runs (68 atoms, 20 k-points): from 29 s (bands at 28 k-points) to 3.4 min (bands at 320 k-points) on 16 vCPUs, summing to 9.0 min.", "BoltzTraP2, band interpolation and Boltzmann transport (68 atoms, 9 bands, 405 irreducible k-points): 4 s on 4 vCPUs (AMD EPYC).", "Together these used 2.4 vCPU-hours."]}}